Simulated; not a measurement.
{"material": "amorphous SiO₂/largely crystalline HfO₂ with an oxide layer of 75% Sc and 25% Gd", "family": "dipole layers between amorphous silica and largely crystalline hafnia", "design": {"dopant": "Sc", "codopant": "Gd", "share": 25}, "added_cations_1e14_per_cm2": {"Gd": 1.81, "Sc": 5.44}, "method": "Learned potentials made this structure. NEP89 quenched the two films, and PET-MAD relaxed them, and then, with every mass set to 25 u, melted the middle of the stack at 5000 K, held it at 3200 K for 4.5 ps, cooled it to 1400 K in 9 ps and then to 100 K, and relaxed it. r²SCAN in VASP at 420 eV (PAW, Γ point, dipole correction) then relaxed it for up to 12 steps, towards 0.12 eV/Å. Atoms tagged 0 stayed where the potentials put them, and those tagged 2 moved as one body. A threshold shift is the vacuum step of a blank, which is the same stack with a layer of HfO₂, less this stack's. The learned potential is poor for open 4f shells, so it melted Y in place of Gd, and only the DFT relaxation tells the two apart. There Gd is trivalent, with its 4f electrons held in the core, so their levels are left out of the gap. Our DFT code has no PAW file of Eu, Gd or Yb with 4f in the core, so VASP calculated these cells. The undoped ones are our DFT code's.", "check_against_measurements": "This method missed its check: for six elements, differences between mean shifts were 0.32 V off, where 0.25 was allowed and predicting no change gives 0.44. That supports a large change's direction, and not its size. The other quantities are unchecked. Measured with Gd alone, in other stacks: about −0.35 V from a cap of unknown dose, though +0.11 V without the gate's silicon overlayer (Caraveo-Frescas et al., Applied Physics Letters, 2012). Measured with Sc alone, in other stacks: −0.05 V for a whole film of its oxide, with fixed charge taken out (Adachi et al., ECS Transactions 11(4), 157, 2007).", "limits": "There is no silicon channel, gate metal or fixed charge, and the layer was put at the interface by hand. The potentials have no explicit long-range electrostatics. PET-MAD's energies favour large dipoles more than r²SCAN's do, so it probably exaggerates differences between layers. The slab's free faces can set its gap. The melt's height is fixed by an assumed volume for each oxide, which the added thickness mostly repeats.", "note": "This is one small glass. Its step scatters from glass to glass by 0.6 to 1.2 V, depending on the layer, so only the mean of many is a prediction. A state's shares are of its weight inside VASP's PAW spheres, and another division would give other shares.", "zero_of_the_shifts": "The blank only adds HfO₂ to HfO₂, which should shift nothing, yet its vacuum step lies 0.26 ± 0.05 V from that of the stack with no layer, for an unknown cause. So the zero of these shifts is unsure by about that much, and those from the blank were mostly more negative than the measured ones.", "threshold_shift_of_all_cells_V": {"mean": -0.302, "standard_error": 0.073, "cells": 128, "mean_from_the_stack_with_no_layer": -0.037}, "r2SCAN": {"vacuum_step_hafnia_less_silica_eV": -1.004, "slab_gap_eV": 3.792, "highest_filled_state_shares": {"Si": 0.0, "O": 0.88, "Hf": 0.07, "Sc": 0.04, "Gd": 0.01}, "lowest_empty_state_shares": {"Si": 0.0, "O": 0.14, "Hf": 0.85, "Sc": 0.01, "Gd": 0.0}, "threshold_shift_V": -0.597, "largest_force_left_eV_per_angstrom": 0.234, "dopants": {"Gd": {"effective_coordination_number": 5.7, "oxygen_bond_angstrom": 2.318, "share_of_its_oxygens_on_Si": 0.17, "share_of_its_oxygens_on_Hf": 0.67}, "Sc": {"effective_coordination_number": 4.75, "oxygen_bond_angstrom": 2.063, "share_of_its_oxygens_on_Si": 0.22, "share_of_its_oxygens_on_Hf": 0.7}}, "Si_O_Si_bridges": 47, "oxygens_on_one_Si": 3, "O_O_bonds": 0}, "structure_from_the_learned_potentials": {"cell_angstrom": [10.5, 10.5, 29.0], "elements": "Si Si Si Si O Si O O O O O O O O Si O Si O O O O Si Si O Si O Si Si O Si O Si O O Si O O Si Si O Si O O O Si O Si O O O O O O O O Si O O O Si O O O O O O Si O O O Si O O O O Hf Hf Hf O O Hf O Hf O Hf O O Hf O O Hf Hf O O Hf Hf O O Hf Hf O O O O Hf O O Hf O Hf O O Hf O O O O O O O Hf O O O O Hf Hf O O O O O Hf Hf O O O O O O O O Hf Hf O O O O Sc O Sc O O Sc Sc O Gd O O O Sc O Gd Sc", "tags": "10110101010010101001100110010000001010010001110011011111001011010101111012222222211112211112212111111122111221212121221211121121221112221212222211111111111111111111", "positions_angstrom": [[5.481, 9.643, 12.23], [0.029, 0.477, 6.307], [5.263, 2.224, 11.934], [1.873, 0.629, 9.978], [0.359, 4.674, 5.668], [8.298, 2.621, 11.468], [9.82, 3.483, 7.69], [6.827, 2.659, 12.222], [0.684, 6.24, 7.877], [5.596, 9.414, 13.993], [0.181, 1.954, 5.655], [3.672, 9.9, 7.959], [10.446, 7.429, 10.109], [10.15, 7.222, 5.679], [4.545, 3.865, 9.58], [7.643, 7.976, 5.757], [10.347, 6.059, 9.238], [6.54, 6.491, 7.555], [8.519, 3.264, 5.387], [5.458, 9.933, 10.516], [1.735, 7.668, 12.09], [5.299, 6.483, 8.567], [2.772, 0.63, 7.358], [1.996, 0.572, 15.537], [8.631, 9.984, 11.454], [7.267, 3.893, 7.609], [9.726, 9.904, 8.828], [2.576, 3.216, 11.571], [4.418, 3.445, 8.058], [9.18, 8.419, 6.183], [9.658, 9.838, 5.508], [4.358, 3.107, 6.488], [4.987, 6.878, 5.476], [2.139, 1.494, 8.586], [0.044, 4.676, 11.837], [1.559, 10.446, 6.515], [4.359, 8.352, 12.166], [0.732, 6.16, 6.247], [6.57, 6.749, 5.966], [4.908, 7.916, 9.232], [3.713, 6.039, 6.139], [9.44, 8.628, 7.802], [3.912, 6.239, 7.743], [5.181, 2.564, 10.337], [4.29, 9.412, 9.49], [3.165, 7.002, 14.332], [8.556, 4.02, 8.564], [9.779, 0.637, 7.751], [4.975, 0.746, 12.548], [10.155, 6.169, 12.372], [2.232, 6.563, 5.746], [7.265, 9.596, 12.276], [5.41, 5.26, 9.652], [9.771, 8.946, 12.121], [8.272, 3.089, 9.893], [0.166, 7.593, 11.723], [7.074, 5.351, 5.316], [8.817, 5.601, 8.887], [8.873, 1.087, 11.699], [9.993, 3.36, 6.078], [0.342, 4.854, 10.233], [1.921, 1.768, 11.146], [3.708, 4.437, 5.791], [0.493, 10.264, 9.799], [3.584, 1.677, 6.399], [1.45, 4.043, 12.415], [7.146, 3.866, 5.984], [3.089, 4.065, 10.284], [2.944, 9.95, 10.298], [8.495, 9.775, 9.866], [3.017, 8.049, 13.064], [5.812, 2.971, 5.754], [0.627, 0.44, 19.968], [0.698, 6.8, 23.631], [7.701, 6.799, 23.624], [4.2, 0.181, 22.153], [5.95, 2.845, 23.254], [7.7, 0.183, 22.155], [5.95, 4.316, 21.861], [9.452, 6.844, 21.668], [9.449, 2.845, 23.26], [10.496, 7.249, 14.994], [4.369, 9.878, 18.237], [7.712, 3.204, 16.499], [0.594, 9.572, 18.219], [5.951, 6.843, 21.668], [9.451, 4.316, 21.87], [5.896, 7.064, 19.567], [6.07, 0.641, 17.954], [4.194, 5.802, 20.097], [9.011, 7.041, 16.247], [7.701, 5.43, 22.151], [7.696, 3.993, 23.681], [0.693, 5.642, 19.97], [0.7, 5.432, 22.157], [9.193, 1.754, 16.048], [7.276, 1.058, 15.323], [2.38, 2.953, 17.918], [0.863, 4.383, 18.156], [2.28, 1.69, 19.502], [5.695, 3.274, 18.175], [0.721, 3.004, 19.867], [2.447, 1.596, 21.671], [2.449, 9.569, 21.87], [9.547, 1.894, 19.467], [0.766, 8.163, 19.594], [1.339, 8.59, 16.676], [0.698, 0.183, 22.157], [5.952, 1.593, 21.671], [7.334, 4.612, 17.895], [2.446, 6.847, 21.673], [2.422, 0.067, 18.258], [4.2, 5.431, 22.152], [7.898, 3.072, 19.438], [4.202, 6.798, 23.627], [7.751, 8.196, 19.883], [9.449, 9.567, 21.865], [4.201, 3.99, 23.679], [4.261, 0.914, 19.878], [5.951, 9.565, 21.864], [6.197, 1.918, 19.568], [7.735, 0.517, 19.997], [7.614, 5.693, 19.881], [0.699, 1.55, 23.632], [3.919, 3.026, 12.522], [9.403, 6.958, 19.561], [2.45, 2.845, 23.257], [9.424, 5.662, 17.897], [7.698, 9.241, 23.682], [0.697, 9.243, 23.682], [4.266, 9.305, 16.354], [5.802, 6.003, 17.891], [2.511, 6.9, 19.597], [2.449, 8.095, 23.258], [4.201, 9.24, 23.681], [0.7, 3.993, 23.684], [2.213, 6.117, 17.832], [7.7, 1.55, 23.63], [3.971, 8.331, 19.466], [4.199, 1.548, 23.626], [2.45, 4.317, 21.868], [9.449, 1.596, 21.674], [5.95, 8.093, 23.254], [9.449, 8.094, 23.254], [7.6, 8.452, 15.815], [10.044, 2.847, 17.675], [9.549, 10.332, 15.065], [9.321, 3.668, 12.165], [0.881, 9.598, 14.944], [6.031, 8.547, 18.079], [3.908, 0.063, 14.804], [7.454, 5.858, 16.063], [2.534, 9.472, 13.683], [1.741, 6.6, 15.824], [7.626, 9.893, 14.448], [4.291, 1.966, 15.408], [5.696, 7.484, 16.116], [9.322, 8.278, 17.9], [9.436, 0.404, 17.897], [0.022, 2.448, 14.927], [7.741, 9.606, 18.459], [1.181, 4.703, 16.109], [2.07, 2.716, 15.609], [5.974, 2.134, 16.41]]}, "structure_after_r2SCAN": {"cell_angstrom": [10.5, 10.5, 29.0], "elements": "Si Si Si Si O Si O O O O O O O O Si O Si O O O O Si Si O Si O Si Si O Si O Si O O Si O O Si Si O Si O O O Si O Si O O O O O O O O Si O O O Si O O O O O O Si O O O Si O O O O Hf Hf Hf O O Hf O Hf O Hf O O Hf O O Hf Hf O O Hf Hf O O Hf Hf O O O O Hf O O Hf O Hf O O Hf O O O O O O O Hf O O O O Hf Hf O O O O O Hf Hf O O O O O O O O Hf Hf O O O O Sc O Sc O O Sc Sc O Gd O O O Sc O Gd Sc", "tags": "10110101010010101001100110010000001010010001110011011111001011010101111012222222211112211112212111111122111221212121221211121121221112221212222211111111111111111111", "positions_angstrom": [[5.425, 9.833, 12.184], [0.029, 0.477, 6.307], [5.292, 2.408, 11.853], [1.863, 0.658, 9.988], [0.359, 4.674, 5.668], [8.326, 2.693, 11.443], [9.82, 3.483, 7.69], [6.857, 2.751, 12.199], [0.684, 6.24, 7.877], [5.487, 9.774, 13.923], [0.181, 1.954, 5.655], [3.672, 9.9, 7.959], [10.431, 7.475, 10.125], [10.15, 7.222, 5.679], [4.525, 3.928, 9.546], [7.643, 7.976, 5.757], [10.342, 6.1, 9.247], [6.54, 6.491, 7.555], [8.519, 3.264, 5.387], [5.439, 10.034, 10.456], [1.687, 7.846, 12.154], [5.299, 6.483, 8.567], [2.772, 0.63, 7.358], [1.695, 1.521, 14.796], [8.573, 10.066, 11.426], [7.267, 3.893, 7.609], [9.726, 9.904, 8.828], [2.567, 3.3, 11.529], [4.418, 3.445, 8.058], [9.18, 8.419, 6.183], [9.658, 9.838, 5.508], [4.358, 3.107, 6.488], [4.987, 6.878, 5.476], [2.139, 1.494, 8.586], [0.048, 4.773, 11.873], [1.559, 10.446, 6.515], [4.276, 8.597, 12.15], [0.732, 6.16, 6.247], [6.57, 6.749, 5.966], [4.902, 7.924, 9.241], [3.713, 6.039, 6.139], [9.44, 8.628, 7.802], [3.912, 6.239, 7.743], [5.237, 2.666, 10.269], [4.277, 9.426, 9.481], [3.143, 7.672, 14.459], [8.556, 4.02, 8.564], [9.779, 0.637, 7.751], [4.908, 0.953, 12.418], [10.177, 6.264, 12.412], [2.232, 6.563, 5.746], [7.188, 9.805, 12.243], [5.414, 5.291, 9.663], [9.709, 9.048, 12.072], [8.275, 3.095, 9.871], [0.134, 7.706, 11.75], [7.074, 5.351, 5.316], [8.817, 5.601, 8.887], [8.879, 1.163, 11.675], [9.993, 3.36, 6.078], [0.36, 4.926, 10.268], [1.931, 1.833, 11.139], [3.708, 4.437, 5.791], [0.476, 10.301, 9.814], [3.584, 1.677, 6.399], [1.474, 4.129, 12.432], [7.146, 3.866, 5.984], [3.054, 4.115, 10.215], [2.922, 9.97, 10.283], [8.466, 9.832, 9.837], [2.912, 8.496, 13.051], [5.812, 2.971, 5.754], [0.27, 1.551, 19.681], [0.33, 7.977, 23.343], [7.334, 7.977, 23.336], [3.833, 1.358, 21.866], [5.582, 4.023, 22.966], [7.333, 1.36, 21.867], [5.583, 5.493, 21.574], [9.085, 8.022, 21.381], [9.082, 4.022, 22.973], [10.19, 8.23, 14.772], [3.977, 10.974, 17.926], [7.362, 4.244, 16.202], [0.254, 10.655, 17.946], [5.584, 8.021, 21.38], [9.083, 5.494, 21.582], [5.55, 8.134, 19.282], [5.702, 1.688, 17.688], [3.834, 6.959, 19.828], [8.701, 8.056, 16.048], [7.333, 6.608, 21.863], [7.329, 5.17, 23.394], [0.311, 6.764, 19.722], [0.333, 6.61, 21.869], [8.82, 2.785, 15.841], [6.944, 1.97, 15.144], [2.024, 4.029, 17.661], [0.498, 5.434, 17.917], [1.915, 2.788, 19.224], [5.352, 4.318, 17.884], [0.354, 4.105, 19.597], [2.079, 2.774, 21.384], [2.082, 10.746, 21.582], [9.176, 2.972, 19.202], [0.446, 9.293, 19.346], [1.025, 9.675, 16.413], [0.331, 1.36, 21.869], [5.584, 2.77, 21.383], [6.995, 5.643, 17.62], [2.079, 8.025, 21.385], [2.036, 1.239, 17.888], [3.833, 6.609, 21.865], [7.534, 4.151, 19.14], [3.834, 7.975, 23.339], [7.404, 9.28, 19.54], [9.082, 10.745, 21.577], [3.834, 5.168, 23.392], [3.886, 2.001, 19.6], [5.584, 10.743, 21.576], [5.844, 2.973, 19.284], [7.383, 1.62, 19.706], [7.272, 6.8, 19.628], [0.332, 2.728, 23.344], [3.953, 3.208, 12.425], [9.068, 8.05, 19.298], [2.082, 4.022, 22.969], [9.086, 6.719, 17.65], [7.331, 10.419, 23.394], [0.33, 10.42, 23.394], [3.876, 10.352, 16.076], [5.494, 7.021, 17.658], [2.134, 8.032, 19.348], [2.081, 9.273, 22.97], [3.833, 10.417, 23.393], [0.333, 5.17, 23.396], [1.823, 7.143, 17.632], [7.333, 2.728, 23.343], [3.498, 9.477, 19.15], [3.832, 2.726, 23.338], [2.083, 5.495, 21.58], [9.082, 2.774, 21.387], [5.583, 9.271, 22.966], [9.082, 9.272, 22.967], [7.318, 9.552, 15.878], [9.656, 3.922, 17.43], [9.275, 11.289, 14.808], [9.325, 3.757, 12.116], [0.553, 10.431, 14.573], [5.581, 9.614, 17.858], [3.563, 0.93, 14.438], [7.155, 6.907, 15.794], [2.338, 9.955, 13.457], [1.45, 7.562, 15.686], [7.39, 10.786, 14.329], [3.958, 2.82, 15.194], [5.304, 8.471, 15.803], [9.084, 9.326, 17.664], [9.09, 1.474, 17.609], [-0.326, 3.444, 14.747], [7.371, 10.62, 18.064], [0.83, 5.703, 15.882], [1.756, 3.673, 15.338], [5.628, 3.135, 16.147]]}, "run_times": ["melt and quench of 2 cells with the learned potential PET-MAD, 64 runs (164 atoms): 2,049 to 6,253 s each on 4 vCPUs (AMD EPYC, Intel Xeon).", "r²SCAN relaxation in VASP, 128 runs (164 atoms): 1,185 to 4,456 s each on 16 vCPUs (AMD EPYC, Intel Xeon).", "HSE06 single point in VASP, 4 runs (164 atoms): 1,251 to 1,996 s each on 16 vCPUs (AMD EPYC, Intel Xeon)."]}